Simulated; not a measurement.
{"formula": "KPbB5O9", "space_group": "P2_1/c", "property": "orbital make-up of the electronic states", "method": {"name": "r²SCAN, with Löwdin's projections of the states", "program": "our DFT code", "known_error": "In our tests on 61 crystals, our DFT code and VASP agreed within 0.05 eV on a centre and 1 point on a share nine times in ten, but another choice of orbitals often changes a share by 10 to 60% of itself, and typically moves a centre by 0.1 eV, or by 0.3 for an early metal's d and 0.7 for a metal's p."}, "notes": ["Our DFT code projects the states on free atoms' orbitals, made orthogonal by Löwdin's method, and our own script averages over energy, so counts and shares are approximate.", "A shell's centre is the mean energy of the middle 80% of its filled states, over all its element's atoms, and its marks are the means around their 10% and 90% points. Its count includes its share of the bonds, so a formally empty shell has one too.", "What a shell has below the lowest energy that is counted, as in the 2s bands of N, O and F, is left out, so its count can be short.", "Energies are from the valence-band top, and states are counted down to −12 eV, or −17 for K 3p and Pb 6s. A shell may have gaps between its marks, so its centre is a mean and needn't be a level. Weight in a distant band can pull a mark far out, and the centre too.", "The shares of the highest filled and the lowest empty state are means over any states that are degenerate with them. Those within 0.3 eV can differ, since a flatter band nearby can outweigh that state.", "The rest of the states lies in shells that aren't named, such as most elements' outer s, or in no orbital, as between the atoms. Most metals' empty p shells aren't projected on, so their neighbours' counts and shares take in part of that weight.", "These states are calculated without spin–orbit coupling, which would split Pb 6p.", "The remaining notes are on the crystal's structure and ground state.", "The gap in r²SCAN is typically 20 to 30% too narrow, by our tests.", "With spin–orbit coupling a gap in r²SCAN is usually too narrow, so it needn't be nearer the real one than the gap without."], "caution": "The crystal's structure or ground state is in some doubt; see the notes after the results.", "structure": {"cell": {"a": 6.736, "b": 8.43, "c": 13.728, "beta": 94.61}, "sites": [["K", "4e", 0.0149, 0.1489, 0.0972], ["Pb", "4e", 0.4081, 0.0189, 0.7313], ["B", "4e", 0.0257, 0.7087, 0.6839], ["B", "4e", 0.115, 0.0175, 0.311], ["B", "4e", 0.3189, 0.23, 0.3949], ["B", "4e", 0.3213, 0.6833, 0.5739], ["B", "4e", 0.4606, 0.1731, 0.0589], ["O", "4e", 0.0455, 0.6176, 0.2062], ["O", "4e", 0.1188, 0.6298, 0.7708], ["O", "4e", 0.1309, 0.6692, 0.5969], ["O", "4e", 0.1824, 0.1659, 0.8368], ["O", "4e", 0.2791, 0.0633, 0.3691], ["O", "4e", 0.3151, 0.2466, -0.0006], ["O", "4e", 0.356, 0.6432, 0.4791], ["O", "4e", 0.4295, 0.1334, 0.1513], ["O", "4e", 0.4748, 0.736, 0.6374]], "relaxed_in": "r²SCAN", "starting_structure": "a calculated one from the Materials Cloud three-dimensional crystals database, as copied in the data set Massive Atomic Diversity"}, "values": {"filled_shells": {"K 3p": {"electrons_per_atom": 6.0, "centre_eV": -11.15, "lower_mark_eV": -11.3, "upper_mark_eV": -11.1}, "Pb 6s": {"electrons_per_atom": 1.9, "centre_eV": -4.87, "lower_mark_eV": -7.4, "upper_mark_eV": -0.3}, "Pb 6p": {"electrons_per_atom": 0.8, "centre_eV": -2.71, "lower_mark_eV": -5.4, "upper_mark_eV": -0.6}, "B 2p": {"electrons_per_atom": 1.1, "centre_eV": -5.31, "lower_mark_eV": -7.8, "upper_mark_eV": -2.5}, "O 2p": {"electrons_per_atom": 4.9, "centre_eV": -3.2, "lower_mark_eV": -7.5, "upper_mark_eV": -0.8}}, "shares_within_0.3_eV_of_the_valence_band_top_percent": {"O 2p": 78, "Pb 6s": 14, "Pb 6p": 4, "B 2p": 1, "the rest": 3}, "shares_within_0.3_eV_of_the_conduction_band_bottom_percent": {"Pb 6p": 65, "O 2p": 8, "B 2p": 5, "Pb 6s": 1, "the rest": 21}, "shares_of_the_highest_filled_state_percent": {"O 2p": 78, "Pb 6s": 15, "Pb 6p": 4, "B 2p": 1, "the rest": 2}, "shares_of_the_lowest_empty_state_percent": {"Pb 6p": 59, "O 2p": 8, "B 2p": 5, "Pb 6s": 2, "the rest": 26}}, "ground_state": {"method": "r²SCAN", "program": "our DFT code", "energy_above_hull_meV_per_atom": 0, "magnetic_order": "none"}, "notes_on_the_results": {"notes": ["The highest energy at which K 3p holds most of the states is −11.04 eV, and the next band begins 1.70 eV above that.", "The remaining notes are on the crystal's structure and ground state.", "The ground state's band edges weren't searched for again with spin–orbit coupling, so its gap with that may be too wide."]}, "run_times": {"this_property": ["Our DFT code, r²SCAN single point with density of states (64 atoms, 36 k-points, 252-point k-mesh for the density of states): 2.1 min on 16 vCPUs (AMD EPYC)."]}}